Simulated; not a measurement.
{"formula": "Zn12In", "space_group": "I4/mmm", "property": "Bader charges", "method": {"name": "r²SCAN, with Bader's analysis of the density", "program": "our DFT code", "known_error": "In our tests on over 100 crystals, our DFT code's and VASP's mean charges of an element differed by 0.01 e in the median, and by about 0.3 e at most, in perchlorates, where our DFT code's match a calculation with all the electrons."}, "notes": ["Sites are numbered by element in the order of the structure's list, and are given only where an element's atoms differ by 0.05 e or more.", "A Bader charge is not an oxidation state: in a salt it's usually smaller, and in an alloy it also counts how the atoms share the space.", "Our own script averages the atoms' charges, and gives any maximum of the density on a bond between two like atoms of a non-metal or metalloid to those atoms.", "Electrons between the atoms, as in an electride, count as an atom's unless the density has a maximum there."], "structure": {"cell": {"a": 8.68, "c": 5.404}, "sites": [["Zn", "8f", 0.25, 0.25, 0.25], ["Zn", "8i", 0.3483, 0, 0], ["Zn", "8j", 0.2721, 0.5, 0], ["In", "2a", 0, 0, 0]], "relaxed_in": "r²SCAN", "starting_structure": "a calculated one from the Alexandria database"}, "values": {"mean_charges_e": {"Zn": -0.02, "In": 0.29}, "charges_of_unlike_sites_e": {"Zn1": -0.06, "Zn2": 0.02, "Zn3": -0.04}, "mean_basin_volumes_Å3": {"Zn": 15.1, "In": 22.5}}, "ground_state": {"method": "r²SCAN", "program": "our DFT code", "energy_above_hull_meV_per_atom": 70, "magnetic_order": "none"}, "run_times": {"this_property": ["Our DFT code, r²SCAN single point with Bader charges (13 atoms, 500 k-points): 27 s on 4 vCPUs (AMD EPYC)."]}}